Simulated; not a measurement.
{"formula": "InCrSnCl6", "space_group": "P312", "property": "refractive index and optical absorption", "method": {"name": "r²SCAN+U+rVV10 by independent particles, moved to HSE06's gap, without excitons, local fields, phonons or spin–orbit coupling", "program": "dft", "known_error": "We have no test on magnets, and in our tests on 54 other crystals with direct gaps over 1.2 eV, it missed the refractive index measured below the gap by 3% on average."}, "notes": ["In a magnet one shift for all transitions is crude, and those within an ion's own shell, which colour many such crystals, are missing.", "The onsets share the error of HSE06's gap. In our tests on 44 magnetic insulators of 3d metals, HSE06 missed the measured gap, mostly an edge of absorption, by 0.7 eV on average, and was usually too wide.", "The remaining notes are on the crystal's structure and ground state.", "In our tests on five chlorides and bromides, the gap in r²SCAN with a U was up to 1.5 eV too narrow.", "r²SCAN+U+rVV10 can choose the wrong magnetic order, or give one to a crystal that really has none."], "caution": "Some of these results are doubtful; see the notes after them.", "values": {"refractive_index_at_long_wavelengths": 2.1, "electronic_permittivity": 4.42, "refractive_index_at_589_nm": 2.38, "refractive_index_at_589_nm_by_polarisation": {"across c": 2.39, "along c": 2.37}, "birefringence_at_long_wavelengths": 0.04, "birefringence_at_589_nm": 0.05, "abbe_number": null, "onset_of_direct_absorption_at_1_per_μm_eV": 2.16, "onset_above_band_gap_eV": 0.07, "onset_of_direct_absorption_at_10_per_μm_eV": 2.51, "direct_absorption_at_589_nm_per_μm": 0, "efficiency_of_an_ideal_solar_cell_0.5_μm_thick_by_direct_absorption_percent": 18.0}, "structure": {"cell": {"a": 6.859, "c": 6.34}, "sites": [["In", "1a", 0, 0, 0], ["Cr", "1d", "1/3", "2/3", 0.5], ["Sn", "1f", "2/3", "1/3", 0.5], ["Cl", "6l", 0.0503, 0.3902, 0.2804]], "relaxed_in": "r²SCAN+U+rVV10 (U = 1 eV on Cr)", "starting_structure": "a calculated one from the Alexandria database"}, "ground_state": {"method": "r²SCAN+U+rVV10", "program": "dft", "energy_above_hull_meV_per_atom": 87, "magnetic_order": "antiferromagnetic"}, "notes_on_the_results": {"notes": ["Every transition is moved up by 0.79 eV, which makes the least direct gap 2.15 eV, as in HSE06. The band gap in HSE06 is 2.09 eV, and without phonons nothing is absorbed between the two.", "The transition across r²SCAN+U+rVV10's least direct gap is weak: its Kane energy 2|p|²/m is 0.09 eV, as a mean over polarisations (0.11 across c and 0.03 along c). The first transition at that point whose mean Kane energy is 1 eV or more lies 1.95 eV higher.", "The polarisations' onsets lie close together: their spread, from where one reaches 1 per μm to where all do, is 0.07 eV.", "Up to 9 eV, the mean ε₂, smoothed by 0.1 eV, has 6 peaks, of which the lowest in energy and the most prominent are 2.2 at 2.9 eV, 3.5 at 4.3 eV, 5.5 at 5.5 eV and 6.9 at 6.3 eV.", "The mean index rises by 0.1984 from 656 to 486 nm, for an Abbe number of 7.0, which doesn't count, since the crystal absorbs at or near those wavelengths.", "Sunlight (AM1.5G) offers 12.7 mA/cm² above the band gap of 2.09 eV, of which a film 500 nm thick on a mirror, with no reflection at its front, absorbs 10.9 by direct transitions. With only the radiative loss of a perfect absorber with that gap, a film's efficiency would be 18.0%.", "The order of its spins splits polarisations that the given structure makes alike, so the spread of the onsets is unsure, and the birefringence may owe something to that order."]}, "run_times": {"this_property": ["HSE06 single point with band energies (18 atoms, 18 k-points, bands at 6 k-points, spin-polarised): 2.5 min on 16 vCPUs (Intel Xeon).", "r²SCAN+U+rVV10 single point with independent-particle optics (18 atoms, 96 k-points, 185 bands, k·p interpolation between the k-points, spin-polarised): 3.4 min on 16 vCPUs (Intel Xeon).", "r²SCAN+U+rVV10 single point with independent-particle optics (18 atoms, 96 k-points, 1 k-point for the optics, 39 empty bands, spin-polarised): 83 s on 16 vCPUs (Intel Xeon).", "Together these used 1.9 vCPU-hours."]}}